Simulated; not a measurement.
{"title": "On β-ZrF₄(100), one Zr atom takes 3 tfac in exchange for the surface's halide", "sort": "ligand exchange", "process": "A model of a step in thermal atomic layer etching. Materials and reagents are varied systematically, so this pair needn't be a known or workable etch.", "surface": "β-ZrF₄(100). The reacting atom is one of the top Zr atoms, chosen for its low coordination. It starts with 6 F as neighbours, of which 1 F is terminal.", "notation": "Each energy is that of its equation's right side less the left, so it's negative where energy is released. What isn't in square brackets is a gas. tfac is trifluoroacetylacetonate.", "series": [{"series": "On fluorides and fluorinated surfaces, a metal atom takes 3 tfac in exchange for the surface's halide", "what_changes": "the surface", "here": "β-ZrF₄(100)"}, {"series": "On β-ZrF₄(100), one Zr atom takes 3 of an anionic ligand in exchange for the surface's halide", "what_changes": "the ligand", "here": "tfac"}, {"series": "On β-ZrF₄(100), one Zr atom takes one tfac after another", "what_changes": "their number", "here": 3}], "method": {"slab": "The slab was cut from the crystal, at r²SCAN+rVV10's lattice, as a stoichiometric and nonpolar one whose ending the learned potential PET-MAD chose. Both its sides were relaxed in r²SCAN+rVV10 before its lowest atoms were held. For this record DFT relaxed all but the 54 held atoms of the slab's 160 (Zr₃₂F₁₂₈), in a periodic cell of 12.59 by 12.59 Å at 75° (1.54 nm²) that is 32.5 Å high.", "dft": "Plane-wave PAW DFT in our DFT code, with a cutoff of 570 eV (around which the plane waves fade out), the Γ point alone, Gaussian smearing of 0.02 eV and a dipole correction. Each gas is one molecule in a box, at the same cutoff. Structures were converged on r²SCAN+rVV10's own forces, to 0.03 eV/Å unless a doubt says otherwise, by our optimiser, in which a learned potential only chooses the next point. Each energy is then a single point with a search for lower electronic states, magnetic ones included. The values in HSE06-D3(BJ), rev-vdW-DF2, RPBE and ωB97M-V are such single points on r²SCAN+rVV10's structures, and not those methods' own minima or saddles. RPBE has no dispersion term, so can put a state that dispersion binds, as it does a large adsorbed molecule, far too high.", "search": "Each changed surface was searched with the potential PET-MAD-S 1.6, learned from r²SCAN without spin, with D3(BJ) added, in 432 to 624 relaxations from random starts, short hot dynamics, ligands placed anew and hops of anions. Only forms in which every ligand is whole and bonded to the reacting atom, and no other metal atom has moved by over 1.6 Å, were counted. Those counts include a deeper search, from new starts and with more moves of anions, for the surface with 2 tfac on its Zr atom and 2 F fewer, the surface with 3 tfac on its Zr atom and 3 F fewer and the surface without its Zr atom and 4 F. The vacancy was also searched without the limit on moves, which gained 0.1 eV at most. More starts were then made from these states' forms and their relatives' (with other ligands, or more or fewer, on this slab or a like one), and most were first relaxed and ranked with a second learned potential. Such a start led DFT to the given form of [the surface with 2 tfac on its Zr atom and 2 F fewer]. This record's counts and times leave out that ranking, and the starts that weren't kept. Molecules' shapes and spins were searched with the learned potential OrbMol-v2. DFT relaxed the lowest one or few of each, and its own lowest is given. A lower form may exist.", "crystal": "The bulk crystal is ZrF₄ in the space group C2/c, relaxed in r²SCAN+rVV10, with a 3×3×4 mesh of k-points."}, "known_errors": ["This sort missed our check against the temperatures at which chlorosilanes and TiCl₄ begin to etch fluoride powders, which tests only an order. Over 17 cases, the energy of an atom's whole removal from one flat face in r²SCAN+rVV10 put 28 of 38 like pairs (74%) in the measured order, where the mark was 75% and chance gives 50%. Those cases rest on seven slabs, and no other ligand or sort of surface was tested.", "A search with twice the effort and another seed led DFT to a form of one of the changed surfaces over 0.1 eV lower in 11 of 46 repeated cases (by up to 1.33 eV). Those repeats were made without any deeper search. On halides, slabs with 1.5 to 2.1 times the atoms changed 12 cases' energies by 0.076 eV on average (2.1% of their mean size), and by at most 0.22. VASP, on the same structures and where it found the same total moments, changed 26 cases' energies by 0.035 eV on average (1.3% of their mean size), and by at most 0.18. A finer k-mesh changed 24 cases' energies by 0.007 eV on average (0.2% of their mean size), and by at most 0.08.", "With two or more ligands on the atom, one search alone can miss a far lower form. ", "Molecules and crystals passed our check of the changes between like cases, against measured or tabulated enthalpies, which include the vibrations that these energies lack. r²SCAN+rVV10's mean errors, with their shares of the enthalpies' mean size, were 0.17 eV (5%) for 19 sublimations of halides, 0.10 eV (9%) for 13 gaseous dimers and adducts, 0.31 eV (33%) for 9 gas reactions that each exchange two to four F for Cl (half of it from InF₃ alone) and 0.33 eV (35%) for 4 reactions that form gaseous acetylacetonates. In the first two groups its values mostly lie above the enthalpies. On r²SCAN+rVV10's structures the four shares were 4, 8, 50 and 52% in HSE06-D3(BJ); 11, 10, 39 and 46% in rev-vdW-DF2; 43, 42, 41 and 53% in RPBE; 4, 5, 35 and 24% in ωB97M-V.", "Energies are electronic ones, extrapolated to no smearing, with no zero-point, thermal or entropy terms and no spin–orbit coupling. They hold for this slab and coverage, and the slab's size wasn't varied for this case.", "These are differences between minima. No barrier was calculated, nor any decomposition of the ligands, and each gas is the one written molecule, though some would condense or form larger ones."], "doubts": ["Some of these results are doubtful; see the notes after them."], "values": [{"quantity": "energy to take up the last ligand from its acid", "definition": "[the surface with 2 tfac on its Zr atom and 2 F fewer] + Htfac → [the surface with 3 tfac on its Zr atom and 3 F fewer] + HF", "eV": {"r²SCAN+rVV10": 0.18, "HSE06-D3(BJ)": 0.39, "rev-vdW-DF2": 0.5, "RPBE": 2.06, "ωB97M-V": 0.11}, "agreement": "The 4 methods with dispersion agree on the sign, and span 0.39 eV, at least twice the size of r²SCAN+rVV10's value. RPBE, without dispersion, has the same sign as r²SCAN+rVV10."}, {"quantity": "energy for the atom to leave with its ligands", "definition": "[the surface with 3 tfac on its Zr atom and 3 F fewer] → [the surface without its Zr atom and 4 F] + ZrF(tfac)₃", "eV": {"r²SCAN+rVV10": 4.06, "HSE06-D3(BJ)": 3.43, "rev-vdW-DF2": 2.61, "RPBE": -2.14, "ωB97M-V": 4.15}, "agreement": "The 4 methods with dispersion agree on the sign, and span 1.54 eV, or 38% of r²SCAN+rVV10's value. RPBE, without dispersion, has the opposite sign to r²SCAN+rVV10."}, {"quantity": "energy for the atom to leave as its plain halide", "definition": "[the starting surface] → [the surface without its Zr atom and 4 F] + ZrF₄", "eV": {"r²SCAN+rVV10": 3.45, "HSE06-D3(BJ)": 3.1, "rev-vdW-DF2": 2.56, "RPBE": 0.65, "ωB97M-V": 3.49}, "agreement": "The 4 methods with dispersion agree on the sign, and span 0.93 eV, or 27% of r²SCAN+rVV10's value. RPBE, without dispersion, has the same sign as r²SCAN+rVV10."}, {"quantity": "energy of the whole removal from this site", "definition": "[the starting surface] + 3 Htfac → [the surface without its Zr atom and 4 F] + ZrF(tfac)₃ + 3 HF", "eV": {"r²SCAN+rVV10": 3.12, "HSE06-D3(BJ)": 2.85, "rev-vdW-DF2": 2.54, "RPBE": 1.68, "ωB97M-V": 2.93}, "agreement": "The 4 methods with dispersion agree on the sign, and span 0.58 eV, or 19% of r²SCAN+rVV10's value. RPBE, without dispersion, has the same sign as r²SCAN+rVV10."}, {"quantity": "energy of the whole removal from the bulk crystal", "definition": "[one Zr atom's share of the bulk crystal] + 3 Htfac → ZrF(tfac)₃ + 3 HF", "eV": {"r²SCAN+rVV10": 2.26, "HSE06-D3(BJ)": 2.04, "rev-vdW-DF2": 1.87, "RPBE": 1.4, "ωB97M-V": 2.06}, "agreement": "The 4 methods with dispersion agree on the sign, and span 0.39 eV, or 17% of r²SCAN+rVV10's value. RPBE, without dispersion, has the same sign as r²SCAN+rVV10."}], "notes": ["In the search for the surface with 3 tfac on its Zr atom and 3 F fewer, the learned potential met a form 0.61 eV below its own lowest, in which a ligand was no longer bonded to the reacting atom, and which DFT didn't calculate. That form was passed over, so the state may be metastable."], "states": {"about": "All of these are r²SCAN+rVV10's, unless a key names another method. An atom's number is its place in the cell, and a bonded neighbour is any atom within about 1.3 times the sum of the covalent radii. A slab's gap and edges are those of the whole thin slab at its k-points, surface states and underside included, so they aren't the material's own. Where a molecule has no bound empty level, its LUMO is a state of its box. The dipole is the whole cell's, and is positive where its positive end is on top. Numbers differ from state to state. Positions are those of the reacting atom, its ligands and their bonded neighbours, or of the atoms around a vacancy, with the vacuum along +z.", "each": [{"state": "the starting surface", "formula": "Zr₃₂F₁₂₈", "bonded_neighbours_Å": {"Zr25": "F143 1.87, F133 2.02, F110 2.03, F119 2.04, F124 2.05, F116 2.12"}, "bonds_that_tie_it_to_the_surface_Å": {"Zr25": [2.02, 2.03, 2.04, 2.05, 2.12]}, "bader_charges_e": {"Zr25": 2.88}, "gap_eV": {"r²SCAN+rVV10": 5.56, "HSE06-D3(BJ)": 7.06}, "band_edges_from_the_vacuum_eV": {"r²SCAN+rVV10": {"highest_filled": -10.82, "lowest_empty": -5.26}, "HSE06-D3(BJ)": {"highest_filled": -11.98, "lowest_empty": -4.92}}, "dipole_e_Å": 0.01, "positions_Å": "Zr25 15.18 11.83 17.91; F110 17.09 11.22 18.23; F116 15.98 12.85 16.23; F119 13.26 11.81 17.20; F124 15.23 10.32 16.52; F133 14.82 13.74 18.44; F143 14.66 11.03 19.52"}, {"state": "the surface with 2 tfac on its Zr atom and 2 F fewer", "formula": "Zr₃₂C₁₀H₈O₄F₁₃₂", "other_starts_relaxed_by_dft_lie_higher_by_eV": [0.16, 0.27, 0.33, 0.63], "bonded_neighbours_Å": {"Zr25": "O173 2.02, O159 2.07, F116 2.07, F119 2.08, F110 2.08, F133 2.10, F124 2.11"}, "bonds_that_tie_it_to_the_surface_Å": {"Zr25": [2.07, 2.08, 2.08, 2.1, 2.11]}, "ligands'_bonds_to_metal_atoms_Å": ["tfac: O159–Zr25 2.07, O168–Zr24 2.12", "tfac: O173–Zr25 2.02, O182–Zr21 2.15"], "rise_from_its_starting_place_Å": -0.01, "bader_charges_e": {"Zr25": 2.89, "O159": -1.25, "O168": -1.25, "O173": -1.25, "O182": -1.25, "sum over the ligands": -1.21}, "gap_eV": {"r²SCAN+rVV10": 3.3, "HSE06-D3(BJ)": 4.12}, "dipole_e_Å": 1.08}, {"state": "the surface with 3 tfac on its Zr atom and 3 F fewer", "formula": "Zr₃₂C₁₅H₁₂O₆F₁₃₄", "other_starts_relaxed_by_dft_lie_higher_by_eV": [0.08, 0.14, 0.4], "bonded_neighbours_Å": {"Zr25": "O186 2.09, O167 2.12, O172 2.24, F117 2.10, F141 2.11, F131 2.12, F115 2.15, F122 2.16"}, "bonds_that_tie_it_to_the_surface_Å": {"Zr25": [2.1, 2.11, 2.12, 2.15, 2.16]}, "ligands'_bonds_to_metal_atoms_Å": ["tfac: O158–Zr21 2.08, O167–Zr25 2.12", "tfac: O172–Zr25 2.24, O181–Zr23 2.01", "tfac: O186–Zr25 2.09, O195–Zr24 2.09"], "rise_from_its_starting_place_Å": 0.12, "bader_charges_e": {"Zr25": 2.92, "O158": -1.25, "O167": -1.25, "O172": -1.23, "O181": -1.26, "O186": -1.24, "O195": -1.26, "sum over the ligands": -1.9}, "gap_eV": {"r²SCAN+rVV10": 3.16, "HSE06-D3(BJ)": 4.0}, "band_edges_from_the_vacuum_eV": {"r²SCAN+rVV10": {"highest_filled": -6.95, "lowest_empty": -3.8}, "HSE06-D3(BJ)": {"highest_filled": -7.47, "lowest_empty": -3.47}}, "dipole_e_Å": 1.35, "positions_Å": "Zr21 18.66 9.68 17.90; Zr23 11.20 11.19 17.02; Zr24 13.95 15.74 17.95; Zr25 15.13 11.85 18.03; F115 15.97 12.90 16.34; F117 13.22 11.48 17.24; F122 15.25 10.45 16.39; F131 14.10 13.69 17.80; F141 17.10 11.10 17.94; O158 17.51 9.10 19.53; C159 16.93 8.41 20.42; C160 17.84 7.47 21.21; F161 17.27 7.04 22.35; F162 18.13 6.39 20.47; F163 18.98 8.08 21.53; C164 15.58 8.46 20.72; C165 14.66 9.30 20.08; C166 13.28 9.35 20.62; O167 14.99 10.02 19.08; H168 15.22 7.84 21.53; H169 13.26 10.08 21.44; H170 12.57 9.67 19.86; H171 12.98 8.39 21.02; O172 13.84 12.22 19.82; C173 13.14 12.68 20.75; C174 13.91 13.31 21.93; F175 14.32 12.31 22.75; F176 13.16 14.14 22.66; F177 14.99 13.98 21.54; C178 11.77 12.52 20.98; C179 10.88 11.81 20.19; C180 9.52 11.48 20.66; O181 11.22 11.38 19.02; H182 11.39 12.92 21.90; H183 8.78 11.95 20.01; H184 9.36 11.80 21.69; H185 9.36 10.41 20.57; O186 16.32 13.17 19.13; C187 17.17 13.56 19.98; C188 17.80 12.44 20.83; F189 16.83 11.63 21.28; F190 18.48 12.90 21.88; F191 18.65 11.67 20.12; C192 17.46 14.87 20.29; C193 16.64 15.95 19.91; C194 16.74 17.24 20.66; O195 15.74 15.86 19.01; H196 18.22 15.06 21.03; H197 17.59 17.24 21.34; H198 15.81 17.37 21.22; H199 16.82 18.07 19.96"}, {"state": "Htfac", "formula": "C₅H₅O₂F₃", "bonded_neighbours_Å": {"H1": "O11 1.02"}, "bader_charges_e": {"H1": 0.65, "O11": -1.19}}, {"state": "HF", "formula": "HF", "bonded_neighbours_Å": {"H1": "F2 0.92"}, "bader_charges_e": {"H1": 0.72, "F2": -0.72}}, {"state": "the surface without its Zr atom and 4 F", "formula": "Zr₃₁F₁₂₄", "other_starts_relaxed_by_dft_lie_higher_by_eV": [0.0, 0.06, 0.11, 0.2], "bonded_neighbours_Å": {"F121": "Zr27 1.91", "F129": "Zr24 1.89", "F109": "Zr21 1.89", "Zr24": "F139 1.89, F129 1.89, F114 2.02, F115 2.12, F140 2.15, F120 2.17", "Zr21": "F109 1.89, F137 1.89, F138 2.05, F110 2.08, F112 2.13, F124 2.15", "Zr23": "F144 1.86, F111 2.04, F113 2.07, F116 2.07, F132 2.08, F123 2.09", "Zr26": "F89 2.03, F69 2.04, F120 2.05, F91 2.05, F67 2.09, F131 2.10, F128 2.11", "F116": "Zr23 2.07, Zr7 2.21"}, "gap_eV": {"r²SCAN+rVV10": 5.34, "HSE06-D3(BJ)": 6.87}, "dipole_e_Å": -0.05, "positions_Å": "Zr21 18.72 9.60 18.00; Zr23 11.12 11.19 16.97; Zr24 13.94 15.61 17.89; Zr26 16.74 14.57 15.05; F109 17.22 10.01 19.06; F116 12.07 10.85 15.17; F121 15.20 10.43 16.27; F129 13.27 13.93 18.42"}, {"state": "ZrF(tfac)₃", "formula": "ZrC₁₅H₁₂O₆F₁₀", "other_starts_relaxed_by_dft_lie_higher_by_eV": [0.05], "bonded_neighbours_Å": {"Zr1": "F2 1.92, O17 2.15, O12 2.15, O40 2.15, O3 2.19, O26 2.19, O31 2.20"}, "bader_charges_e": {"Zr1": 2.76, "F2": -0.69, "O3": -1.23, "O12": -1.23, "O17": -1.21, "O26": -1.24, "O31": -1.23, "O40": -1.23}, "homo_lumo_gap_eV": {"r²SCAN+rVV10": 3.41, "HSE06-D3(BJ)": 4.24}, "positions_Å": "Zr1 10.46 10.40 11.56; F2 9.32 9.28 12.62; O3 11.15 10.31 9.49; C4 10.61 10.70 8.41; C5 11.61 10.78 7.25; F6 11.05 11.21 6.11; F7 12.60 11.62 7.56; F8 12.15 9.58 7.02; C9 9.29 11.02 8.21; C10 8.34 10.89 9.24; C11 6.90 11.18 8.99; O12 8.64 10.52 10.42; H13 8.96 11.33 7.23; H14 6.62 12.07 9.57; H15 6.29 10.36 9.36; H16 6.69 11.36 7.94; O17 11.56 8.57 11.45; C18 12.75 8.32 11.09; C19 12.99 6.84 10.77; F20 12.74 6.09 11.85; F21 12.17 6.44 9.80; F22 14.25 6.59 10.38; C23 13.80 9.22 10.97; C24 13.64 10.57 11.33; C25 14.79 11.52 11.23; O26 12.54 11.06 11.74; H27 14.76 8.87 10.65; H28 14.59 12.21 10.41; H29 14.85 12.11 12.14; H30 15.73 11.01 11.05; O31 10.30 12.51 10.96; C32 10.63 13.57 11.55; C33 10.68 14.79 10.62; F34 11.01 15.92 11.25; F35 11.57 14.58 9.65; F36 9.48 14.98 10.04; C37 10.92 13.73 12.90; C38 10.82 12.65 13.79; C39 11.05 12.85 15.25; O40 10.52 11.47 13.43; H41 11.17 14.71 13.28; H42 11.27 13.88 15.50; H43 11.88 12.21 15.57; H44 10.17 12.51 15.80"}, {"state": "ZrF₄", "formula": "ZrF₄", "bonded_neighbours_Å": {"Zr1": "F5 1.90, F3 1.90, F2 1.90, F4 1.90"}, "bader_charges_e": {"Zr1": 2.75, "F5": -0.69}}]}, "notes_on_the_results": {"doubts": ["In the surface with 3 tfac on its Zr atom and 3 F fewer the ligands come within 2.7 Å of their periodic images, so its energy is that of a crowded layer."]}, "run_times": ["r²SCAN+rVV10 relaxation in our DFT code, with the learned potential PET-MAD choosing the steps, 20 runs (155 to 199 atoms): 52 to 591 s each on 16 vCPUs (AMD EPYC, AMD EPYC 9755, Intel Xeon).", "r²SCAN+rVV10 single point in our DFT code, with a search for lower electronic states, 20 runs (155 to 199 atoms): 105 to 736 s each on 16 vCPUs (AMD EPYC, AMD EPYC 9755, Intel Xeon, Intel Xeon 6975P-C).", "search for low forms with the learned potential PET-MAD and D3(BJ), 7 runs (155 to 199 atoms): 2,139 to 11,021 s each on 16 vCPUs (AMD EPYC, Intel Xeon).", "search for low forms with the learned potential PET-MAD and D3(BJ), 3 runs (155 to 160 atoms): 2,904 to 3,748 s each on 32 vCPUs (AMD EPYC).", "rev-vdW-DF2 single point in our DFT code, with a search for lower electronic states, 5 runs (155 to 199 atoms): 51 to 199 s each on 16 vCPUs (AMD EPYC, AMD EPYC 9755).", "RPBE single point in our DFT code, with a search for lower electronic states, 5 runs (155 to 199 atoms): 42 to 164 s each on 16 vCPUs (AMD EPYC, AMD EPYC 9755, Intel Xeon).", "HSE06-D3(BJ) single point in our DFT code, with a search for lower electronic states, 2 runs (155 to 160 atoms): 21 to 23 s each on one H200.", "ωB97M-V single point in our DFT code, with a search for lower electronic states (160 atoms): 59 s on one H200.", "HSE06-D3(BJ) single point in our DFT code, with a search for lower electronic states, 3 runs (155 to 199 atoms): 22 to 27 s each on one H100.", "ωB97M-V single point in our DFT code, with a search for lower electronic states, 4 runs (155 to 199 atoms): 62 to 90 s each on one H100.", "search for a molecule's low forms with the learned potential OrbMol-v2, 4 runs (2 to 44 atoms): 13 to 299 s each on 8 vCPUs (AMD EPYC, Intel Xeon).", "r²SCAN+rVV10 relaxation of a molecule in our DFT code, with the learned potential OrbMol-v2 choosing the steps, 5 runs (2 to 44 atoms): 12 to 355 s each on 16 vCPUs (AMD EPYC, Intel Xeon).", "r²SCAN+rVV10 single point of a molecule in our DFT code, with a search for lower electronic states, 3 runs (15 to 44 atoms): 43 to 167 s each on 16 vCPUs (AMD EPYC).", "rev-vdW-DF2 single point of a molecule in our DFT code, with a search for lower electronic states, 2 runs (15 to 44 atoms): 20 to 98 s each on 16 vCPUs (AMD EPYC, AMD EPYC 9755).", "RPBE single point of a molecule in our DFT code, with a search for lower electronic states, 2 runs (15 to 44 atoms): 10 to 100 s each on 16 vCPUs (AMD EPYC, Intel Xeon).", "HSE06-D3(BJ) single point of a molecule in our DFT code, with a search for lower electronic states, 2 runs (5 to 15 atoms): 12 to 19 s each on one H200.", "ωB97M-V single point of a molecule in our DFT code, with a search for lower electronic states, 2 runs (5 to 15 atoms): 14 to 22 s each on one H200.", "r²SCAN+rVV10 single point of a molecule in our DFT code, with a search for lower electronic states, 2 runs (2 to 5 atoms): 32 to 44 s each on 8 vCPUs (AMD EPYC).", "rev-vdW-DF2 single point of a molecule in our DFT code, with a search for lower electronic states, 2 runs (2 to 5 atoms): 18 to 20 s each on 8 vCPUs (AMD EPYC).", "RPBE single point of a molecule in our DFT code, with a search for lower electronic states, 2 runs (2 to 5 atoms): 9 to 12 s each on 8 vCPUs (AMD EPYC).", "HSE06-D3(BJ) single point of a molecule in our DFT code, with a search for lower electronic states (2 atoms): 19 s on 8 vCPUs (AMD EPYC).", "ωB97M-V single point of a molecule in our DFT code, with a search for lower electronic states (2 atoms): 66 s on 8 vCPUs (AMD EPYC).", "HSE06-D3(BJ) single point of a molecule in our DFT code, with a search for lower electronic states (44 atoms): 14 s on one H100.", "ωB97M-V single point of a molecule in our DFT code, with a search for lower electronic states (44 atoms): 41 s on one H100.", "r²SCAN+rVV10 single point of the bulk crystal in our DFT code, with a search for lower electronic states (30 atoms): 18 s on 16 vCPUs (AMD EPYC).", "rev-vdW-DF2 single point of the bulk crystal in our DFT code, with a search for lower electronic states (30 atoms): 11 s on 16 vCPUs (AMD EPYC).", "RPBE single point of the bulk crystal in our DFT code, with a search for lower electronic states (30 atoms): 10 s on 16 vCPUs (AMD EPYC).", "HSE06-D3(BJ) single point of the bulk crystal in our DFT code, with a search for lower electronic states (30 atoms): 23 s on one H200.", "ωB97M-V single point of the bulk crystal in our DFT code, with a search for lower electronic states (30 atoms): 36 s on one H200."]}